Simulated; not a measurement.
{"formula": "OsSi", "space_group": "P2_13", "property": "relaxed structure and ground state", "method": {"name": "MS2", "program": "VASP 6.6.1", "in_general": "The crystal is relaxed with density functional theory in VASP, a plane-wave PAW code, using MS2, a meta-GGA functional, with spin. DFT starts from a learned potential's guess (PET-MAD or PET-OMat) where that lies near the starting structure, and from the starting structure too where the guess goes far. A few collinear magnetic orders are tried wherever a moment survives, and the relaxation keeps the starting symmetry unless such an order lowers it. All this is at 0 K, for perfectly ordered crystals, without zero-point energy, spin–orbit coupling, a Hubbard U or long-range dispersion forces. VASP gives the energies, forces and stresses, and our own optimiser moves the atoms and the cell, with the stress corrected for the finite cutoff. In our tests, runs on one structure settled in states up to 0.17 eV per atom apart, and volumes were up to 8% too small."}, "structure": {"cell": {"a": 4.733}, "sites": [["Os", "4a", 0.1228, 0.1228, 0.1228], ["Si", "4a", 0.4128, 0.4128, 0.4128]], "relaxed_in": "MS2", "starting_structure": "a measured one from the Crystallography Open Database", "before_relaxation": {"space_group": "P2_13", "cell": {"a": 4.729}, "sites": [["Os", "4a", 0.11, 0.11, 0.11], ["Si", "4a", 0.41, 0.41, 0.41]]}}, "values": {"volume_Å3_per_atom": 13.26, "density_g_per_cm3": 13.67, "formation_energy_eV_per_atom": -0.229, "band_gap_eV": 0.54, "least_direct_gap_eV": 0.6, "magnetic_order": "none"}, "measured": ["Measured at an unlisted temperature: a = 4.729 Å (Korst et al., Journal of Physical Chemistry 61, 1541, 1957; COD 1527671). The relaxed volume is 0.2% larger. In the measured cell, the relaxed fractional coordinates put every atom within 0.11 Å of its measured place."], "notes_on_the_results": {"notes": ["Relaxed OsSi: space group P2_13, 8 atoms in the primitive cell, 13.26 Å³ per atom, 13.67 g/cm³", "Neighbours: Os has 7 Si (1 at 2.38, 3 at 2.42 and 3 at 2.73 Å) and 6 Os at 2.90 Å. Si has 7 Os (1 at 2.38, 3 at 2.42 and 3 at 2.73 Å). The shortest Si–Si distance is 2.94 Å.", "Formation energy: −0.229 eV per atom, from hcp Os (space group P6_3/mmc) and Si (space group Fd-3m).", "Magnetism: no moments survive from a start with parallel spins.", "Band gap (MS2): 0.54 eV, indirect, from a point near k = (0.28, 0, 0) to a point near k = (0.4, 0.09, 0). At their nearest, the two edges' k-points lie 0.19 Å⁻¹ apart. The least direct gap is 0.60 eV, at a point near k = (0.36, 0.08, 0). Here k is in the reciprocal axes of the conventional cell."]}, "run_times": {"this_calculation": ["VASP, MS2 single point, 3 runs (8 atoms): from 27 s (54 k-points, spin-polarised, light settings) to 43 s (250 k-points) on 4 vCPUs (AMD EPYC), summing to 1.7 min.", "The learned potential PET-OMat, finite-difference Hessian to precondition DFT's relaxation (8 atoms): 10 s on 4 vCPUs (AMD EPYC).", "VASP, MS2 relaxation (8 atoms, 5×5×5 k-mesh, 4 steps): 76 s on 4 vCPUs (AMD EPYC).", "VASP, MS2 single point with band energies (8 atoms, 250 k-points, bands at 125 k-points): 4.2 min on 4 vCPUs (AMD EPYC).", "Together these used 30 vCPU-minutes."]}}